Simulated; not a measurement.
{"formula": "Sr2TmWO6", "space_group": "C2/m", "property": "relaxed structure and formation energy", "method": {"name": "r²SCAN+U (U = 3 eV on W)", "program": "our DFT code", "known_error": "On oxides and halides with a U in our tests, it missed measured formation enthalpies by 0.03 eV per atom and volumes by 1% on average. Its competing phases and elements may have used any of our builds. Put on one zero, their energies agreed within 0.13 meV per atom in nine of ten, but about one magnetic run in fifty ended in another state."}, "notes": ["A learned potential took the relaxation's first steps, and DFT finished it. No distortion of lower symmetry was looked for, except any that an order of spins or orbitals brings, so the crystal may be unstable against one.", "The values with spin–orbit coupling rest on a further run, with no atom moved and the spins started along c. All the others leave it out.", "The hull is built from a list of measured and predicted phases of these elements, in the same method. Most of those were relaxed by a learned potential and then loosely by DFT, which in a few left the potential's cell as it was.", "The energies of the metals with a U, and of O₂, F₂ and Cl₂, each have a shift that is fitted to measured formation enthalpies.", "A label such as O1 counts that element's sites, in the structure's order.", "Our list of phases has no other structure of this formula, so none was compared.", "Tm is calculated as trivalent, with its 4f electrons held in the core, so their moment and levels are left out. Its PAW file is pslibrary's, regenerated with an added f projector that was set by agreement with VASP.", "Holding 4f in the core leaves false steps in formation energy from one lanthanide to the next. In our tests against measurement, and relative to La₂O₃, the sesquioxides in plain r²SCAN are bound too weakly by 0.4 eV for each Pr, 0.25 for Nd and 0.1 for Sm, and too strongly by up to 0.1 for Tb to Er and 0.2 for Tm. Gd's and Lu's, with 4f in the valence, are 0.15 and 0.2 too weak on that scale. The steps are smaller in alloys. The energy above the hull mostly cancels these steps. A frozen 4f shell overstates the lanthanides' contraction. In our r²SCAN tests against measured cells, insulators' volumes were typically 2% too large with Pr or Nd and 1 to 2% too small with Dy to Tm, against 0.5% too large with Y, La or Lu. Tm's empty 4f level may really lie below the conduction band, and narrow the gap.", "Its gap is called direct or indirect in the zone of the magnetic cell, which is twice as large as the crystal's primitive cell and folds its bands.", "The formation energy isn't corrected for spin–orbit coupling.", "The gap in r²SCAN+U may be too narrow, but a U on Mo or W can also open a gap in a crystal that is really a metal.", "Its values with spin–orbit coupling are our DFT code's without it, plus the changes that VASP finds in r²SCAN+U, since our DFT code can't add it with our PAW files that hold 4f electrons in the core.", "The magnetic orders were compared without spin–orbit coupling, which is strong on W, and can change which is lowest.", "r²SCAN+U can choose the wrong magnetic order, or give one to a crystal that really has none.", "A U can give moments to a compound with one d electron that really has none, as it does the metal SrVO₃, and VO₂, whose ions really pair."], "caution": "Some of these results are doubtful; see the notes after them.", "structure": {"cell": {"a": 9.914, "b": 5.833, "c": 5.854, "beta": 125.79}, "sites": [["Sr", "4i", 0.2483, 0, 0.7345], ["Tm", "2a", 0, 0, 0], ["W", "2d", 0, 0.5, 0.5], ["O", "4i", 0.269, 0, 0.1881], ["O", "8j", 0.0453, 0.2589, 0.3062]], "relaxed_in": "r²SCAN+U (U = 3 eV on W)", "before_relaxation": {"source": "a calculated one from the Alexandria database", "space_group": "C2/m", "cell": {"a": 10.051, "b": 5.907, "c": 5.911, "beta": 125.7}, "sites": [["Sr", "4i", 0.2484, 0, 0.7331], ["Tm", "2a", 0, 0, 0], ["W", "2d", 0, 0.5, 0.5], ["O", "4i", 0.2674, 0, 0.1836], ["O", "8j", 0.0473, 0.258, 0.3075]]}}, "values": {"formation_energy_eV_per_atom": -3.194, "energy_above_hull_meV_per_atom": 3, "band_gap_eV": 1.33, "gap_is_direct": false, "least_direct_gap_eV": 1.38, "density_g_per_cm3": 7.55, "volume_Å3_per_atom": 13.73, "magnetic_order_without_4f_moments": "antiferromagnetic", "kind_of_order_is_decided_in_this_method": true, "net_moment_without_4f_moments_μB_per_formula_unit": 0.0, "band_gap_with_spin_orbit_eV": 1.28, "dimensions_of_bonding": 3, "is_polar": false, "nearest_neighbours_Å": {"W–O": 1.92, "Tm–O": 2.18, "Sr–O": 2.54}, "neighbours": {"Sr": "11 O (5 at 2.54 to 2.61 and 6 at 2.97 to 3.21 Å) [1 more O at 3.32 Å]", "Tm": "6 O (4 at 2.18 and 2 at 2.21 Å) [TmO₆ octahedron]", "W": "6 O (2 at 1.92 and 4 at 2.02 Å) [WO₆ octahedron]", "O1": "1 W at 1.92 Å, 1 Tm at 2.21 Å and 3 Sr (1 at 2.54 and 2 at 2.97 Å)", "O2": "1 W at 2.02 Å, 1 Tm at 2.18 Å and 4 Sr (2 at 2.59 to 2.61 and 2 at 3.16 to 3.21 Å)"}, "shortest_distances_of_other_pairs_Å": {"Sr–W": 3.48, "Sr–Tm": 3.49, "Sr–Sr": 4.0}, "lowest_mixture_of_other_formulas": [{"formula": "Sr3WO6", "space_group": "Cc", "share_of_atoms": 0.433, "formation_energy_eV_per_atom": -2.989, "structure_is_from": "the Materials Project"}, {"formula": "Sr7W4O19", "space_group": "C2/m", "share_of_atoms": 0.3, "formation_energy_eV_per_atom": -2.918, "structure_is_from": "the Materials Project"}, {"formula": "Tm2O3", "space_group": "Ia-3", "share_of_atoms": 0.25, "formation_energy_eV_per_atom": -4.104, "structure_is_from": "the Materials Project"}, {"formula": "W", "share_of_atoms": 0.017}], "energy_above_that_mixture_meV_per_atom": 3}, "notes_on_the_results": {"notes": ["Through its 11 O, Sr shares faces with 4 Sr, 3 Tm and 3 W, edges with 2 Sr, 1 Tm and 1 W, and corners with 10 Sr. Through its 6 O, Tm shares faces with 6 Sr, edges with 2 Sr, and corners with 6 W. Through its 6 O, W shares faces with 6 Sr, edges with 2 Sr, and corners with 6 Tm.", "The formation energy is relative to fcc Sr (ferromagnetic in r²SCAN, unlike the real metal; the moments lower that metal by about 8 meV per Sr atom), hcp Tm (taken without spin, though weak 5d moments would lower that metal by about 25 meV per atom in r²SCAN with 4f frozen), W's fitted energy and O₂'s fitted energy.", "The lowest calculated mixture of competing phases rests on the fitted energy of W, with which that metal's compounds are usually off by 0.1 eV for each of its atoms, and seldom by over 0.3. Alloys and other metal-rich compounds of W are left out in r²SCAN+U, and one of them might lower the mixture.", "Occupations of the d shells' natural orbitals, out of 1 for each spin, with U = 3 eV on W: W, majority 0.97, 0.39, 0.35, 0.29 × 2 and minority 0.37, 0.35, 0.26 × 2, 0.22.", "The electrons with a U may settle in several states, and this is the lowest that a search found in this cell.", "In VASP's r²SCAN+U, the gap with spin–orbit coupling is 1.19 eV, against 1.24 eV without it. VASP's runs for spin–orbit coupling didn't start from its filling of the orbitals, and with a U they may have ended in others."]}, "run_times": {"relaxation_and_ground_state": ["The learned potential PET-OMat, first guess at the structure, which DFT may not use (10 atoms): 6 s on 4 vCPUs (Intel Xeon).", "Our DFT code, r²SCAN+U single point, 13 runs: from 9 s (10 atoms, 48 k-points, light settings) to 46 s (20 atoms, 24 k-points, spin-polarised, light settings) on 4 vCPUs (Intel Xeon), summing to 5.7 min.", "Our DFT code, r²SCAN+U single point, 2 runs (spin-polarised): 16 s (10 atoms, 300 k-points) and 24 s (20 atoms, 150 k-points) on 16 vCPUs.", "Our DFT code, r²SCAN+U search for the lowest filling of the orbitals, 2 runs (spin-polarised, light settings): 20 s (20 atoms, 8 k-points) and 1.8 min (10 atoms, 16 k-points) on 4 vCPUs (Intel Xeon).", "Our DFT code, r²SCAN+U relaxation (10 atoms, 5×5×5 k-mesh, spin-polarised, 9 steps): 12 s on 16 vCPUs (AMD EPYC).", "Our DFT code, r²SCAN+U single point with band energies, 2 runs (20 atoms, 150 k-points, spin-polarised): 55 s (bands at 45 k-points) and 69 s (bands at 131 k-points) on 16 vCPUs (Intel Xeon)."]}}